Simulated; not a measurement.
{"formula": "YP3O9", "space_group": "Cc", "property": "effective masses", "method": {"name": "r²SCAN without spin–orbit coupling or phonons, as the bare bands' conductivity masses, averaged over each edge's carriers at 300 K", "program": "The DFT code and BoltzTraP2 26.3.1"}, "notes": ["A carrier's mass is the harmonic mean over directions.", "The distance to the next band is the least at one k-point, among the states within 0.1 eV of the edge.", "Coordinates of k are in the reciprocal axes of the conventional cell.", "The remaining notes are on the crystal's structure and ground state.", "A real form can lie above another if it is made at high pressure or temperature. DFT can also misrank two forms, as r²SCAN puts rutile above anatase, and hcp Co above bcc.", "The gap in r²SCAN is typically 20 to 30% too narrow, by our tests."], "caution": "Some of these results are doubtful; see the notes after them.", "structure": {"cell": {"a": 14.227, "b": 6.743, "c": 10.08, "beta": 127.59}, "sites": [["Y", "4a", 0, 0.2333, 0], ["P", "4a", 0.152, 0.4115, 0.8349], ["P", "4a", 0.2573, 0.0822, 0.7734], ["P", "4a", 0.3469, 0.3949, 0.6624], ["O", "4a", 0.068, 0.3182, 0.858], ["O", "4a", 0.1026, 0.4898, 0.1725], ["O", "4a", 0.1362, 0.013, 0.6322], ["O", "4a", 0.2289, 0.4285, 0.4777], ["O", "4a", 0.2505, 0.2528, 0.8774], ["O", "4a", 0.3174, 0.1855, 0.7001], ["O", "4a", 0.3438, 0.0665, 0.3964], ["O", "4a", 0.3603, 0.4527, 0.2798], ["O", "4a", 0.4488, 0.3687, 0.6583]], "relaxed_in": "r²SCAN", "starting_structure": "a calculated one from the Materials Project"}, "values": {"electron_mass_mₑ": 0.57, "electron_masses_by_direction_mₑ": {"at 23° from c": 0.56, "at 23° from the normal to the bc plane": 0.57, "along b": 0.57}, "electron_density_of_states_mass_mₑ": 0.56, "effective_density_of_conduction_states_at_300_K_per_cm3": 1.1e+19, "conduction_bottom_at": "Γ", "distance_to_the_next_conduction_band_eV": 0.65, "hole_mass_mₑ": 8.3, "hole_masses_by_direction_mₑ": {"at 3° from c": 5.1, "at 3° from the normal to the bc plane": 8.3, "along b": 23}, "hole_density_of_states_mass_mₑ": 11, "effective_density_of_valence_states_at_300_K_per_cm3": 8.7e+20, "valence_top_at": "near k = (0.5, 0, −0.68)", "distance_to_the_next_valence_band_eV": 0.0}, "ground_state": {"method": "r²SCAN", "program": "dft", "energy_above_hull_meV_per_atom": 12, "magnetic_order": "none"}, "notes_on_the_results": {"notes": ["The remaining notes are on the crystal's structure and ground state.", "The crystal lies 12 meV per atom above another structure of this formula, a measured one (COD 1533452) in space group P2_1/m."], "on_the_method": {"known_error": "We have no test on bands as narrow as its holes', whose masses depend strongly on the functional, and whose real carriers often hop as small polarons, while in our tests the electrons' masses of 12 semiconductors were 8% off HSE06's."}}, "run_times": {"this_property": ["r²SCAN single point with band energies, 6 runs (26 atoms, 30 k-points): from 12 s (bands at 19 k-points) to 92 s (bands at 320 k-points) on 16 vCPUs (AMD EPYC), summing to 6.0 min.", "r²SCAN single point with band energies (26 atoms, 30 k-points, bands at 1 k-point): 29 s on 4 vCPUs (AMD EPYC).", "BoltzTraP2, band interpolation and Boltzmann transport (26 atoms, 8 bands, 577 irreducible k-points): 22 s on 4 vCPUs (AMD EPYC).", "Together these used 99 vCPU-minutes."]}}